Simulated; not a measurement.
{"fragment": "CH3CH2C(O)CCHCHC", "formula": "C7H7O", "face": "Co(0001)", "about": "Part of a network of reactions for the thermal atomic layer deposition of Co on itself. The slab was cut from the crystal at rev-vdW-DF2's lattice (a = 2.478, c = 4.003 Å), and is 6.0 Å thick, with its lowest 50% of atoms held. It's a magnet in rev-vdW-DF2, with up to 1.7 μB on an atom, and the learned potentials that proposed its structures take no spin. In rev-vdW-DF2's tests of this slab with Cl, CO and an adatom, a finer k-mesh than the energies' moved an energy of adsorption by up to 0.02 eV (1.2%), a wider cell (where the site was the same) by 0.01 eV (0.7%), and more held layers by 0.02 eV (0.9%), where the percentages are of those energies' mean size. r²SCAN+rVV10 makes the clean slab a stronger magnet than rev-vdW-DF2 does (1.80 μB an atom against 1.67), and can stand apart on it: counted from CH₄ and H₂, it puts a C atom 0.67 eV higher, against at most 0.13 on the pure metals without spin.", "method": "Plane-wave PAW DFT. rev-vdW-DF2 made the structures and vibrations, from starts that learned potentials proposed, and r²SCAN+rVV10, optB88-vdW and RPBE are single points on those structures. optB88-vdW is close kin to rev-vdW-DF2, so their agreement shows little, and RPBE has no dispersion, so it binds large fragments too weakly. A star marks what is adsorbed. Each fragment is alone in its cell on a clean face, where a film that grows is crowded and rough. Energies are electronic, with no zero-point energy unless they say so. The slab is Co64, with its lowest 32 atoms held, in a cell of 0.85 nm² by 25 Å, with a dipole correction. Its k-mesh is 2×2 shifted for structures and 3×3 shifted for energies, which are extrapolated from a Gaussian smearing of 0.2 eV. Each energy had a search for lower electronic states. rev-vdW-DF2's also tested for a magnet, and the other methods have spin only where it found one. Free molecules and solids were relaxed in rev-vdW-DF2 too, in cells and meshes of their own, and each method has one cutoff for them and the slab. Atoms count as bonded within 1.22 times the sum of their covalent radii plus 0.1 Å, and hollows of different stacking aren't told apart. Wavenumbers are with the slab held still, so by the reduced mass the stretch of a bond to one of its atoms is too low, by up to about half where that atom is much the lighter.", "search": "The learned potential PET-MAD relaxed 112 starts, which were made by docking it at random sites. It then tried 96 changes to the lowest. Another learned potential relaxed 144 more starts. DFT relaxed 5 of the proposed structures.", "known_errors": ["Against 9 binding energies of H, O and small molecules on Ru, Rh and Ir, derived from measurements, the mean absolute error was 0.33 eV (29% of the mean size) in rev-vdW-DF2, 0.49 (43%) in r²SCAN+rVV10, 0.33 (29%) in optB88-vdW and 0.29 (25%) in RPBE. In rev-vdW-DF2, all of them were too strong. RPBE's error is mostly that of NH₃ and two alkanes, which it binds too weakly or not at all. In rev-vdW-DF2, 7 differences between them of over 0.2 eV (0.61 on average) were 25% off, and 100% had the right sign. So rev-vdW-DF2 missed our pass mark (0.2 eV and 25%, with differences under 50% off and 85% right in sign). Trends between faces are barely tested. No measured case had a halogen, a precursor or a large ligand, or was on Mo or a compound.", "A random 75 early fragments were searched again, about three times as hard and from another seed. In rev-vdW-DF2 that found a state over 0.1 eV lower (3% of a mean formation energy) in 6 of them, by at most 0.8 eV. The larger ones among them had had about 50 to 65 starts on PET-MAD, where later ones have 112."], "first_starts_that_became_something_else_on_PET-MAD": {"cyclo[C(CH2CH3)CCHCHCO]*": 2, "CH3CHC(O)CCHCHC* + H*": 2, "CH3CH2C(O)CCHCCH*": 1}, "formation_energy_eV": {"reaction": "7 CH4(g) + H2O(g) → CH3CH2C(O)CCHCHC* + 11.5 H2(g)", "rev-vdW-DF2": 6.65, "r²SCAN+rVV10": 7.8, "optB88-vdW": 6.7, "RPBE": 9.73, "range": "3.08 eV, 40% of their mean size (1.15 eV without RPBE)", "signs": "agree"}, "in_rev-vdW-DF2": {"bonded": "C to 3 Co (×2); C to 1 Co (×3); O to 2 Co", "bonds_to_the_slab_Å": {"C1–Co(s)": [1.83, 1.9, 1.91], "C2–Co(s)": [2.17], "C4–Co(s)": [2.13], "C6–Co(s)": [1.93, 2.05, 2.25], "C7–Co(s)": [2.06], "O8–Co(s)": [2.01, 2.07]}, "own_bonds_Å": {"C1–C2": 1.42, "C2–C4": 1.45, "C4–C6": 1.46, "C6–C7": 1.44, "C7–O8": 1.36, "C7–C9": 1.51, "C9–C12": 1.52}, "bader_charge_e": -1.4, "bader_charges_e": {"C1": -0.51, "C2": -0.07, "C4": -0.11, "C6": -0.31, "C7": 0.47, "O8": -1.06, "C9": 0.06, "C12": 0.02}, "work_function_eV": {"clean": 5.21, "with_it": 4.24}, "d_band_centre_of_the_bonded_atoms_when_clean_eV": -1.39, "moment_of_the_cell_μB": {"clean": 106.89, "with_it": 103.44}, "largest_move_of_a_slab_atom_Å": 0.16, "wavenumbers_cm-1": "75 95 118 161 196 219 242 278 295 322 332 404 417 494 515 533 602 676 738 763 791 839 966 997 1035 1043 1076 1137 1176 1221 1240 1291 1320 1351 1356 1402 1425 1436 2866 2897 2971 2981 3022 3028 3050", "poses_and_their_eV_above_it_on_the_structures_mesh": [["C to 3 Co (×2); C to 1 Co (×3); O to 2 Co", 0.0], ["C to 3 Co (×2); C to 1 Co (×3); O to 2 Co", 0.11], ["C to 3 Co; C to 1 Co (×3); C to 2 Co; O to 2 Co", 0.15]], "structure_Å": "C1 0.00 0.00 1.20; C2 -1.15 0.01 2.04; H3 -1.43 -0.81 2.71; C4 -1.76 1.31 2.14; H5 -2.50 1.52 2.92; C6 -0.94 2.34 1.51; C7 -0.83 3.70 1.97; O8 0.27 4.42 1.60; C9 -1.58 4.22 3.17; H10 -2.56 3.73 3.21; H11 -1.02 3.88 4.06; C12 -1.75 5.74 3.23; H13 -0.79 6.26 3.18; H14 -2.25 6.03 4.17; H15 -2.38 6.10 2.40; Co(s) -1.30 -0.66 -0.01; Co(s) 1.26 -0.67 0.06; Co(s) 0.07 1.54 0.08; Co(s) -2.51 1.48 0.15; Co(s) -1.36 3.65 -0.01; Co(s) 0.00 5.80 0.08; Co(s) 1.30 3.65 0.05"}, "doubts": ["Some of these results are doubtful; see the notes after them."], "notes_on_the_results": {"doubts": ["It changes the cell's moment by -3.5 μB in rev-vdW-DF2, but by -1.2 in r²SCAN+rVV10, so their magnetic states may differ."]}, "run_times": ["a search for a fragment's poses with the learned potential PET-MAD (79 atoms): 1,033 s on 16 vCPUs (AMD EPYC).", "relaxations with a learned potential, and not DFT (79 atoms): 42 s on one shared H100.", "rev-vdW-DF2 relaxation of a slab, 6 runs (64 to 79 atoms): 82 to 1,120 s each on 16 vCPUs (AMD EPYC, Intel Xeon).", "rev-vdW-DF2 single point on a slab, with a search for lower electronic states, 3 runs (64 to 79 atoms): 125 to 517 s each on 16 vCPUs (AMD EPYC, Intel Xeon).", "r²SCAN+rVV10 single point on a slab, with a search for lower electronic states, 2 runs (64 to 79 atoms): 301 to 415 s each on 16 vCPUs (AMD EPYC).", "optB88-vdW single point on a slab, with a search for lower electronic states, 2 runs (64 to 79 atoms): 136 to 296 s each on 16 vCPUs (AMD EPYC).", "RPBE single point on a slab, with a search for lower electronic states, 2 runs (64 to 79 atoms): 103 to 359 s each on 16 vCPUs (AMD EPYC, Intel Xeon).", "rev-vdW-DF2 force constants of an adsorbate by finite differences in the DFT code, 3 runs (79 atoms): 744 to 1,017 s each on 16 vCPUs (AMD EPYC)."]}